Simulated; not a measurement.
{"formula": "GeO2", "space_group": "C2", "property": "infrared spectrum", "method": {"name": "r²SCAN, from the harmonic vibrations at Γ and the Born charges", "program": "dft", "known_error": "In our tests of r²SCAN on 200 measured infrared and Raman lines of 41 crystals, half of the frequencies were within 1.6% and nine in ten within 7%, soft ones worst, but no intensity was compared with a measurement."}, "notes": ["By symmetry, the optical modes are 16A + 17B, seen in both Raman and infrared spectra.", "Only a few kinds of bond are examined in naming a mode's motion, so it may also stretch others.", "The lines are at their harmonic, transverse frequencies. Stability away from Γ wasn't calculated. Intensities are areas, averaged over directions and for a mole of the formula as it's written. A relative one has the largest as 100. Brackets give the direction of the field that is absorbed. Only the main shares of the kinetic energy are given.", "The remaining notes are on the crystal's structure and ground state.", "The gap in r²SCAN is typically 20 to 30% too narrow, by our tests."], "values": {"infrared_active_lines": 33, "strongest_line_cm-1": 872, "its_intensity_km_per_mol": 377, "total_intensity_km_per_mol": 1782, "highest_polar_longitudinal_frequency_cm-1": 983, "lines": [{"frequency_cm-1": 31, "symmetry": "B (⊥ b)", "relative_intensity": 0, "raman_active": true, "kinetic_energy": "Ge 53%, O 47%"}, {"frequency_cm-1": 52, "symmetry": "A (∥ b)", "relative_intensity": 0, "raman_active": true, "kinetic_energy": "Ge 66%, O 34%"}, {"frequency_cm-1": 98, "symmetry": "B (⊥ b)", "relative_intensity": 0, "raman_active": true, "kinetic_energy": "O 86%"}, {"frequency_cm-1": 145, "symmetry": "A (∥ b)", "relative_intensity": 0, "raman_active": true, "kinetic_energy": "O 84%, Ge 16%"}, {"frequency_cm-1": 175, "symmetry": "A (∥ b)", "relative_intensity": 1, "raman_active": true, "kinetic_energy": "O 70%, Ge 30%"}, {"frequency_cm-1": 177, "symmetry": "B (⊥ b)", "relative_intensity": 0, "raman_active": true, "kinetic_energy": "Ge 51%, O 49%"}, {"frequency_cm-1": 182, "symmetry": "B (⊥ b)", "relative_intensity": 0, "raman_active": true, "kinetic_energy": "O 80%, Ge 20%"}, {"frequency_cm-1": 219, "symmetry": "B (⊥ b)", "relative_intensity": 3, "raman_active": true, "kinetic_energy": "O 66%, Ge 34%"}, {"frequency_cm-1": 232, "symmetry": "A (∥ b)", "relative_intensity": 0, "raman_active": true, "kinetic_energy": "O 58%, Ge 42%"}, {"frequency_cm-1": 266, "symmetry": "B (⊥ b)", "relative_intensity": 5, "raman_active": true, "kinetic_energy": "O 90%"}, {"frequency_cm-1": 280, "symmetry": "A (∥ b)", "relative_intensity": 0, "raman_active": true, "kinetic_energy": "O 59%, Ge 41%"}, {"frequency_cm-1": 281, "symmetry": "B (⊥ b)", "relative_intensity": 35, "raman_active": true, "kinetic_energy": "O 80%, Ge 20%"}, {"frequency_cm-1": 285, "symmetry": "A (∥ b)", "relative_intensity": 15, "raman_active": true, "kinetic_energy": "Ge 68%, O 32%"}, {"frequency_cm-1": 292, "symmetry": "B (⊥ b)", "relative_intensity": 11, "raman_active": true, "kinetic_energy": "Ge 68%, O 32%"}, {"frequency_cm-1": 294, "symmetry": "A (∥ b)", "relative_intensity": 0, "raman_active": true, "kinetic_energy": "O 61%, Ge 39%"}, {"frequency_cm-1": 310, "symmetry": "B (⊥ b)", "relative_intensity": 0, "raman_active": true, "kinetic_energy": "Ge 61%, O 39%"}, {"frequency_cm-1": 320, "symmetry": "A (∥ b)", "relative_intensity": 0, "raman_active": true, "kinetic_energy": "O 57%, Ge 43%"}, {"frequency_cm-1": 404, "symmetry": "A (∥ b)", "relative_intensity": 0, "raman_active": true, "kinetic_energy": "O 98%"}, {"frequency_cm-1": 444, "symmetry": "B (⊥ b)", "relative_intensity": 2, "raman_active": true, "kinetic_energy": "O 87%"}, {"frequency_cm-1": 503, "symmetry": "A (∥ b)", "relative_intensity": 0, "raman_active": true, "kinetic_energy": "O 57%, Ge 43%"}, {"frequency_cm-1": 528, "symmetry": "A (∥ b)", "relative_intensity": 8, "raman_active": true, "kinetic_energy": "O 61%, Ge 39%"}, {"frequency_cm-1": 548, "symmetry": "B (⊥ b)", "relative_intensity": 13, "raman_active": true, "kinetic_energy": "O 60%, Ge 40%"}, {"frequency_cm-1": 559, "symmetry": "A (∥ b)", "relative_intensity": 24, "raman_active": true, "kinetic_energy": "O 63%, Ge 37%"}, {"frequency_cm-1": 562, "symmetry": "B (⊥ b)", "relative_intensity": 23, "raman_active": true, "kinetic_energy": "O 66%, Ge 34%"}, {"frequency_cm-1": 589, "symmetry": "A (∥ b)", "relative_intensity": 0, "raman_active": true, "kinetic_energy": "O 62%, Ge 38%"}, {"frequency_cm-1": 837, "symmetry": "B (⊥ b)", "relative_intensity": 73, "raman_active": true, "kinetic_energy": "O 90%", "motion": "stretches Ge–O"}, {"frequency_cm-1": 841, "symmetry": "A (∥ b)", "relative_intensity": 39, "raman_active": true, "kinetic_energy": "O 90%", "motion": "stretches Ge–O"}, {"frequency_cm-1": 865, "symmetry": "B (⊥ b)", "relative_intensity": 47, "raman_active": true, "kinetic_energy": "O 89%", "motion": "stretches Ge–O"}, {"frequency_cm-1": 868, "symmetry": "A (∥ b)", "relative_intensity": 61, "raman_active": true, "kinetic_energy": "O 89%", "motion": "stretches Ge–O"}, {"frequency_cm-1": 872, "symmetry": "B (⊥ b)", "relative_intensity": 100, "raman_active": true, "kinetic_energy": "O 89%", "motion": "stretches Ge–O"}, {"frequency_cm-1": 950, "symmetry": "A (∥ b)", "relative_intensity": 0, "raman_active": true, "kinetic_energy": "O 95%", "motion": "stretches Ge–O"}, {"frequency_cm-1": 951, "symmetry": "B (⊥ b)", "relative_intensity": 5, "raman_active": true, "kinetic_energy": "O 99%", "motion": "stretches Ge–O"}, {"frequency_cm-1": 972, "symmetry": "B (⊥ b)", "relative_intensity": 1, "raman_active": true, "kinetic_energy": "O 90%", "motion": "stretches Ge–O"}]}, "structure": {"cell": {"a": 5.175, "b": 8.785, "c": 8.563, "beta": 93.3}, "sites": [["Ge", "4c", 0.042, 0, 0.1875], ["Ge", "4c", 0.0474, 0.6654, 0.3148], ["O", "2a", 0, 0.0759, 0], ["O", "2b", 0, 0.7378, 0.5], ["O", "4c", 0.0485, 0.809, 0.8172], ["O", "4c", 0.1283, 0.1138, 0.6871], ["O", "4c", 0.1356, 0.505, 0.7393]], "relaxed_in": "r²SCAN", "starting_structure": "a calculated one from the Alexandria database"}, "ground_state": {"method": "r²SCAN", "program": "dft", "energy_above_hull_meV_per_atom": 82, "magnetic_order": "none"}, "notes_on_the_results": {"notes": ["The Born charges, as means over directions and each element's atoms, are 3.36 for Ge and −1.68 for O. A line's dipole needn't follow from the mean Born charges, since their principal values run from −3.05 to −1.00 for O.", "The remaining notes are on the crystal's structure and ground state.", "The crystal lies 82 meV per atom above another structure of this formula, one from the Materials Project in space group P4_2/mnm."]}, "run_times": {"this_property": ["r²SCAN DFPT Γ-point phonons, permittivity and Born charges with their ground state (12 atoms, 48 k-points, further k-points of its own for the field's response): 22 s on 16 vCPUs (AMD EPYC)."]}}